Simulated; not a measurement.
{"formula": "Zn3Ni4Sb2O12", "space_group": "C2/c", "property": "Bader charges", "method": {"name": "r²SCAN+U (U = 2.4 eV on Ni), with Bader's analysis of the density", "program": "our DFT code", "known_error": "In our tests on over 100 crystals, our DFT code's and VASP's mean charges of an element differed by 0.01 e in the median, and by about 0.3 e at most, in perchlorates, where our DFT code's match a calculation with all the electrons."}, "notes": ["A Bader charge is not an oxidation state: in a salt it's usually smaller, and in an alloy it also counts how the atoms share the space.", "Our own script averages the atoms' charges, and gives any maximum of the density on a bond between two like atoms of a non-metal or metalloid to those atoms.", "The values leave out spin–orbit coupling.", "The remaining notes are on the crystal's structure and ground state.", "In our tests on oxides of divalent Mn or Ni, the gap in r²SCAN with a U was mostly too narrow, by up to 1.8 eV.", "r²SCAN+U can choose the wrong magnetic order, or give one to a crystal that really has none."], "values": {"mean_charges_e": {"Zn": 1.34, "Ni": 1.32, "Sb": 3.0, "O": -1.27}, "mean_basin_volumes_Å3": {"Zn": 11.0, "Ni": 8.8, "Sb": 8.9, "O": 12.2}}, "structure": {"cell": {"a": 8.542, "b": 8.547, "c": 13.334, "beta": 107.25}, "sites": [["Zn", "4e", 0, 0.8615, 0.25], ["Zn", "8f", 0.1568, 0.3587, 0.5759], ["Ni", "4a", 0, 0, 0], ["Ni", "4c", 0.25, 0.25, 0], ["Ni", "8f", 0.08, 0.2428, 0.1631], ["Sb", "8f", 0.1734, 0.4946, 0.3368], ["O", "8f", 0.0175, 0.2342, 0.0072], ["O", "8f", 0.0737, 0.4929, 0.1752], ["O", "8f", 0.0981, 0.0011, 0.1672], ["O", "8f", 0.1575, 0.2643, 0.328], ["O", "8f", 0.1762, 0.2743, 0.8362], ["O", "8f", 0.2471, 0.4975, 0.9909]], "relaxed_in": "r²SCAN+U (U = 2.4 eV on Ni)", "starting_structure": "a calculated one from the Materials Project"}, "ground_state": {"method": "r²SCAN+U", "program": "our DFT code", "energy_above_hull_meV_per_atom": 0, "magnetic_order": "antiferromagnetic"}, "run_times": {"this_property": ["Our DFT code, r²SCAN+U single point with Bader charges (42 atoms, 96 k-points, spin-polarised): 4.0 min on 16 vCPUs (AMD EPYC)."]}}